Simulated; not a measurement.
{"formula": "HfPtAl", "space_group": "P-62c", "property": "plasma frequency and Fermi velocity", "method": {"name": "r²SCAN", "program": "The DFT code and BoltzTraP2 26.3.1", "known_error": "In our tests on 28 metals, its plasma frequencies missed the measured ones by 13% in the median and were mostly too high, most of all in the magnets Fe and FeSn, at 1.7 and 2.6 times the measured."}, "notes": ["BoltzTraP2 interpolated the bands from 70 irreducible k-points. The sums over the Fermi surface are at 300 K, without spin–orbit coupling. The plasma frequency is Drude's, unscreened. All electrons are taken to have one mean free path λ, which isn't calculated. Correlations that make electrons heavier are left out."], "caution": "The crystal's structure or ground state is in some doubt; see the notes after the results.", "values": {"plasma_frequency_eV": 2.05, "rms_fermi_velocity_1e5_m_per_s": 2.09, "resistivity_times_mean_free_path_1e-16_ohm_m2": 29.4, "lowest_plasma_frequency_eV": 1.31, "highest_plasma_frequency_eV": 3.03, "resistivity_times_mean_free_path_along_best_axis_1e-16_ohm_m2": 15.4, "resistivity_times_mean_free_path_along_worst_axis_1e-16_ohm_m2": 53.6}, "structure": {"cell": {"a": 7.093, "c": 7.175}, "sites": [["Hf", "6h", 0.021, 0.4137, 0.25], ["Pt", "2b", 0, 0, 0.25], ["Pt", "4f", "1/3", "2/3", 0.5292], ["Al", "6g", 0.7413, 0, 0]], "relaxed_in": "r²SCAN", "starting_structure": "a calculated one from the Materials Project"}, "ground_state": {"method": "r²SCAN", "program": "dft", "energy_above_hull_meV_per_atom": 0, "magnetic_order": "none"}, "notes_on_the_results": {"notes": ["The plasma frequency is 1.31 eV in the ab plane and 3.03 along c, with a root mean square of 2.05.", "The resistivity times λ is 53.6 × 10⁻¹⁶ Ω m² in the ab plane and 15.4 along c, with a harmonic mean of 29.4.", "The remaining notes are on the crystal's structure and ground state.", "Spin–orbit coupling takes the ground state's density of states at the Fermi level from 0.56 to 0.40 per eV per atom. So large a change may come from a sharp peak, and is then unreliable."]}, "run_times": {"this_property": ["r²SCAN single point with band energies, 3 runs (18 atoms, 6×6×6 k-mesh): from 21 s (bands at 32 k-points) to 76 s (bands at 320 k-points) on 16 vCPUs (AMD EPYC), summing to 2.0 min.", "BoltzTraP2, band interpolation and Boltzmann transport, 2 runs (18 atoms, 6 bands): 3 s (32 irreducible k-points) and 3 s (70 irreducible k-points) on 4 vCPUs (AMD EPYC).", "Together these used 32 vCPU-minutes."]}}